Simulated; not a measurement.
{"series": "Guests making the same hops into vacancies of amorphous W₂N, in which only the guest changes", "guest": "Si", "host": "amorphous W₂N", "what": "One Si atom on a site of W, hopping into a vacancy of that site's element beside it. A real glass needn't diffuse by vacancies, which can close up, above all when it's warm.", "method": "Plane-wave PAW DFT in our DFT code, in neutral cells at the host's own lattice, with a Gaussian smearing of 0.1 eV and no vibrational terms. r²SCAN relaxed the atoms to about 0.025 eV/Å, and ran climbing-image elastic bands to 0.06, at the one k-point (¼, ¼, ¼) and without the program's default test that a top has only one unstable direction. Its energies are single points with a search for lower electronic states, on a shifted 2×2×2 mesh, with a smooth cutoff centred on 510 eV, and are extrapolated to no smearing. PBEsol and RPBE have the same structures, scaled to the host's volume in that functional, with no relaxation or search of their own, so a very low barrier can come out negative. They start from r²SCAN's state, or for a foreign guest from V to Ni afresh, with a moment on it.", "search": "The learned potential PET-MAD-S 1.6 tried 24 random vacancies, each with up to three of its nearest like atoms. 23 stayed open at both ends of a hop with a barrier, and each took its easiest such hop. r²SCAN ran 12 of them for the host's own atom, and these are among those that it confirmed. So they aren't a fair sample of all its sites, and probably favour that atom over a guest. A guest starts from that atom's band. The potential also relaxed three bowed paths for it, and r²SCAN ran the lowest that went another way, if that was about as low. Other neighbours' hops, and the vacancy's way back round the guest, weren't tried.", "definitions": "The substitution energy is that of exchanging a host atom for the guest, with both elements as reservoirs. It and the binding count from any lower state to which the host relaxed once its atom was put back (host_settled_by_eV). A vacancy's formation energy is against its own element too. The binding is positive where the guest makes the vacancy cheaper to form. The barrier is the path's top over its start. The activation over the host's own atom is the guest's barrier, less that atom's on the same hop and less the binding. An element's reference is its crystal, relaxed in each functional: diamond-type Si; body-centred cubic W. A rate is (kT/h) exp(−barrier/kT), with that prefactor assumed, for a guest that is already at the start. It ignores the hop back, and so is no rate of diffusion. Neighbours lie within 0.45 Å of the sum of the two covalent radii. Charges and volumes are Bader's, and are null where the program warned of unstable basins at or beside the guest, and for Be, whose charges proved erratic. Moments are Hirshfeld's, and in a host that is otherwise no magnet a small one on the cell alone may be an artefact. atoms_near lists those within 3.6 Å of the guest, by their x, y and z from it in Å. band is at the one k-point, and gives each image's distance of the guest from its start in Å, and its energy in eV. Of the other bands, an unfinished one was usually stopped as too high, so its top is no saddle, and one to no well ends under 0.05 eV below its top. band's_warnings are the program's own codes. estimated_change_at_a_relaxed_volume_eV comes from the pressures and the bulk modulus, and isn't included in any value.", "lab_check": "This sort of host hasn't been checked. In metallic glasses, changes between guests in the main method's mean activation over the host's own atom missed those in measured activation energies of diffusion by 105% of their size.", "known_errors": "Sites differ, and one guest's barriers in one host scatter by a median 60% of their mean. A missed path leaves a barrier too high. Twice as many bowed paths from another seed moved 48 barriers by a mean of 0.000 eV (0.0% of their mean size). Going from the one k-point to the mesh moved 1309 barriers of voids and vacancies by a mean of 0.05 eV (5% of their mean size), and a 3×3×3 mesh then moved 16 voids' barriers by a mean of 0.02 eV (1% of their mean size). VASP's r²SCAN, on the same structures, differed from 23 barriers by a mean of 0.005 eV (0.5% of their mean size). The test of a top's order left 13 voids' barriers unchanged, 12 of them in metallic glasses. Three more, in trial cells of nitrides, gave no comparison, as the repeat found a lower start. No larger cell was tried.", "the_host": {"cells": "3 periodic cells with no surface, chosen from four or five for a low energy and no strong Bragg peak, though so small a cell can be partly ordered or demixed. Learned potentials quenched them from the melt (PET-MAD-S 1.6 at about 300 K/ps), with springs to keep hot anions from pairing. The learned PET-MAD-S 1.6 annealed each briefly and kept whichever of 520 or more local disturbances, swaps of unlike atoms among them, lowered it, and r²SCAN relaxed it to about zero stress. Such a glass can still settle further, and a deposited film can be more porous, less pure or crystalline.", "atoms_in_a_cell": {"N": 36, "W": 72}, "in_r²SCAN_without_spin": {"density_g_cm3": 16.05, "one_cell's_rough_bulk_modulus_GPa": 280, "states_at_the_Fermi_level_per_eV_and_atom": 0.44, "mean_Bader_charges_e": {"N": -1.51, "W": 0.76}}}, "over_the_hops": {"on_W_sites": {"substitution_energy_eV": {"count": 4, "mean": {"r²SCAN": -0.73, "PBEsol": -0.81, "RPBE": -0.67}, "r²SCAN's_range": [-1.34, -0.19], "methods'_agreement_beyond_0.05_eV": {"on_each_member's_sign": {"agree": 4, "disagree": 0}, "on_each_pair's_order": {"agree": 6, "disagree": 0}}}, "binding_to_the_vacancy_eV": {"count": 3, "mean": {"r²SCAN": -0.26, "PBEsol": -0.21, "RPBE": -0.2}, "r²SCAN's_range": [-0.89, 0.09], "r²SCAN's_standard_error": 0.32, "methods'_agreement_beyond_0.05_eV": {"on_each_member's_sign": {"agree": 1, "disagree": 0, "too_close_to_tell": 2}, "on_each_pair's_order": {"agree": 2, "disagree": 1}}}, "barrier_eV": {"count": 3, "mean": {"r²SCAN": 1.26, "PBEsol": 1.25, "RPBE": 1.24}, "r²SCAN's_range": [0.19, 2.43], "r²SCAN's_standard_error": 0.65, "methods'_agreement_beyond_0.05_eV": {"on_each_member's_sign": {"agree": 3, "disagree": 0}, "on_each_pair's_order": {"agree": 3, "disagree": 0}}}, "activation_over_the_host's_own_atom_eV": {"count": 3, "mean": {"r²SCAN": -0.41, "PBEsol": -0.39, "RPBE": -0.39}, "r²SCAN's_range": [-1.69, 0.77], "r²SCAN's_standard_error": 0.71, "methods'_agreement_beyond_0.05_eV": {"on_each_member's_sign": {"agree": 3, "disagree": 0}, "on_each_pair's_order": {"agree": 3, "disagree": 0}}}}}, "hops": [{"hop": 1, "cell": 1, "between_sites_of": "W", "doubts": ["Some of these results are doubtful; see the notes after them."], "barrier_eV": {"r²SCAN": 1.15, "PBEsol": 1.17, "RPBE": 1.3}, "end_over_start_eV": {"r²SCAN": 1.11, "PBEsol": 1.15, "RPBE": 1.31}, "substitution_energy_eV": {"r²SCAN": -1.34, "PBEsol": -1.49, "RPBE": -1.33}, "binding_to_the_vacancy_eV": {"r²SCAN": -0.89, "PBEsol": -0.87, "RPBE": -0.78}, "activation_over_the_host's_own_atom_eV": {"r²SCAN": 0.77, "PBEsol": 0.88, "RPBE": 0.85}, "barrier_of_the_host's_own_atom_eV": {"r²SCAN": 1.27, "PBEsol": 1.15, "RPBE": 1.23}, "vacancy's_formation_energy_with_no_guest_eV": {"r²SCAN": 0.19, "PBEsol": 0.34, "RPBE": 0.08}, "log10_of_the_hop's_rate_per_s": {"100 °C": {"r²SCAN": -2.7, "PBEsol": -2.9, "RPBE": -4.7, "spread": 2.0}, "400 °C": {"r²SCAN": 4.5, "PBEsol": 4.4, "RPBE": 3.4, "spread": 1.1}}, "in_r²SCAN": {"with_no_vacancy": {"distance_from_the_site_Å": 0.6, "neighbours": {"W": {"count": 9, "shortest_Å": 2.44, "mean_Å": 2.68}}, "charge_e": -0.28, "volume_Å³": 13.2, "moment_μB": 0.0}, "at_the_start": {"neighbours": {"W": {"count": 8, "shortest_Å": 2.51, "mean_Å": 2.73}}, "charge_e": -0.16, "volume_Å³": 15.3, "moment_μB": 0.0, "atoms_near": "W 0.48 -1.79 -1.69; W 2.29 0.82 -0.76; W -0.16 -0.47 2.52; N -1.01 -0.49 -2.31; N -1.08 1.32 1.99; W 0.83 2.12 1.49; W -2.20 1.04 -1.29; W 0.14 2.58 -0.96; W 1.08 -2.46 1.15; W 2.61 -0.37 1.64; W 0.56 0.64 -3.29; N -2.07 -1.33 2.43; W -1.83 2.91 0.93; W -2.95 0.42 1.99"}, "at_the_top": {"neighbours": {"N": {"count": 2, "shortest_Å": 1.83, "mean_Å": 1.99}, "W": {"count": 7, "shortest_Å": 2.63, "mean_Å": 2.8}}, "charge_e": 0.74, "volume_Å³": 13.6, "moment_μB": 0.0, "atoms_near": "N -0.54 0.19 1.73; N -1.25 -1.51 -0.90; W 0.70 -2.25 -1.15; W 1.43 1.08 2.03; W -1.02 -0.24 -2.51; W 2.55 -0.89 0.61; W 0.40 -1.84 2.20; W -1.47 2.09 1.42; W 1.99 -0.08 -2.20; N 0.50 2.77 1.33; N 0.43 1.13 -2.87; W -0.69 2.63 -1.82; N -1.43 -2.64 1.76"}, "moving_most_across_the_top": "N, 2.2 Å from the guest", "at_the_end": {"neighbours": {"N": {"count": 2, "shortest_Å": 1.83, "mean_Å": 1.85}, "W": {"count": 7, "shortest_Å": 2.65, "mean_Å": 2.84}}, "charge_e": 1.11, "volume_Å³": 12.5, "moment_μB": 0.0}, "jump_Å": 2.31, "neighbours_left_behind": 5, "other_atoms_that_moved_over_1_Å": [], "band": [[0.0, 0.0], [0.4, 0.1], [0.9, 0.39], [1.5, 0.74], [1.9, 0.78], [2.2, 1.07], [2.3, 1.01]], "moved_with_spin": false, "rise_in_the_cell's_pressure_from_start_to_top_GPa": -0.78, "estimated_change_at_a_relaxed_volume_eV": {"barrier": -0.06}}, "notes_on_the_results": {"doubts": ["The end lies under 0.05 eV below the top, on the band or in the single points, so the guest may fall straight back."]}}, {"hop": 2, "cell": 1, "between_sites_of": "W", "doubts": ["Some of these results are doubtful; see the notes after them."], "barrier_eV": {"r²SCAN": 0.19, "PBEsol": 0.1, "RPBE": 0.15}, "end_over_start_eV": {"r²SCAN": 0.02, "PBEsol": -0.04, "RPBE": 0.0}, "substitution_energy_eV": {"r²SCAN": -0.59, "PBEsol": -0.75, "RPBE": -0.54}, "binding_to_the_vacancy_eV": {"r²SCAN": 0.09, "PBEsol": 0.05, "RPBE": 0.1}, "activation_over_the_host's_own_atom_eV": {"r²SCAN": -1.69, "PBEsol": -1.55, "RPBE": -1.57}, "barrier_of_the_host's_own_atom_eV": {"r²SCAN": 1.78, "PBEsol": 1.6, "RPBE": 1.62}, "vacancy's_formation_energy_with_no_guest_eV": {"r²SCAN": 1.09, "PBEsol": 1.42, "RPBE": 1.06}, "log10_of_the_hop's_rate_per_s": {"100 °C": {"r²SCAN": 10.4, "PBEsol": 11.5, "RPBE": 10.9, "spread": 1.1}, "400 °C": {"r²SCAN": 11.8, "PBEsol": 12.4, "RPBE": 12.0, "spread": 0.6}}, "in_r²SCAN": {"with_no_vacancy": {"distance_from_the_site_Å": 0.2, "neighbours": {"W": {"count": 10, "shortest_Å": 2.52, "mean_Å": 2.73}}, "charge_e": -0.38, "volume_Å³": 14.4, "moment_μB": 0.0}, "at_the_start": {"neighbours": {"W": {"count": 9, "shortest_Å": 2.49, "mean_Å": 2.75}}, "charge_e": -0.39, "volume_Å³": 16.0, "moment_μB": 0.0, "atoms_near": "W -1.93 1.32 0.86; W 1.70 -1.24 -1.41; W 2.24 0.12 1.34; W 0.53 -2.43 1.12; W -2.24 -1.47 0.80; W -0.59 -0.40 2.74; W 0.47 2.06 1.90; W 0.58 1.02 -2.62; W -0.04 3.02 -0.59; N 1.77 2.29 -1.30; W -0.58 -2.95 -1.28; N -1.17 -2.45 2.35; N 2.36 -1.73 2.09"}, "at_the_top": {"neighbours": {"W": {"count": 9, "shortest_Å": 2.52, "mean_Å": 2.81}}, "charge_e": -0.4, "volume_Å³": 16.7, "moment_μB": 0.0, "atoms_near": "W 2.13 -0.93 -0.99; W -1.49 1.65 1.28; W -1.90 -1.22 1.26; W 0.92 -2.08 1.53; W 0.94 1.36 -2.18; W -0.21 -2.64 -0.85; W -0.62 -0.65 -2.90; W 2.55 0.51 1.76; W -0.21 -0.07 3.13; W 0.34 3.36 -0.14; N 2.12 2.61 -0.84; W 0.83 2.45 2.38; W -2.84 -1.80 -1.21"}, "moving_most_across_the_top": "the guest", "at_the_end": {"neighbours": {"W": {"count": 8, "shortest_Å": 2.53, "mean_Å": 2.69}}, "charge_e": -0.4, "volume_Å³": 16.5, "moment_μB": 0.0}, "jump_Å": 1.33, "neighbours_left_behind": 4, "other_atoms_that_moved_over_1_Å": [], "band": [[0.0, 0.0], [0.2, 0.04], [0.5, 0.13], [0.7, 0.17], [0.8, 0.14], [1.1, 0.03], [1.3, -0.01]], "moved_with_spin": false, "rise_in_the_cell's_pressure_from_start_to_top_GPa": -0.27, "estimated_change_at_a_relaxed_volume_eV": {"barrier": -0.01}}, "notes_on_the_results": {"doubts": ["At the end, the guest lies over 1 Å from its place in the hop of the host's own atom."]}}, {"hop": 3, "cell": 2, "between_sites_of": "W", "left_the_site": "With no vacancy beside it, the guest slid 1.1 Å off the site.", "barrier_eV": {"r²SCAN": 2.43, "PBEsol": 2.48, "RPBE": 2.27}, "end_over_start_eV": {"r²SCAN": 1.76, "PBEsol": 2.08, "RPBE": 1.74}, "substitution_energy_eV": {"r²SCAN": -0.19, "PBEsol": -0.15, "RPBE": -0.12}, "binding_to_the_vacancy_eV": {"r²SCAN": 0.01, "PBEsol": 0.18, "RPBE": 0.07}, "activation_over_the_host's_own_atom_eV": {"r²SCAN": -0.32, "PBEsol": -0.49, "RPBE": -0.46}, "barrier_of_the_host's_own_atom_eV": {"r²SCAN": 2.74, "PBEsol": 2.79, "RPBE": 2.66}, "vacancy's_formation_energy_with_no_guest_eV": {"PBEsol": 0.62, "RPBE": 0.01}, "log10_of_the_hop's_rate_per_s": {"100 °C": {"r²SCAN": -19.9, "PBEsol": -20.6, "RPBE": -17.7, "spread": 2.9}, "400 °C": {"r²SCAN": -5.0, "PBEsol": -5.4, "RPBE": -3.8, "spread": 1.6}}, "in_r²SCAN": {"with_no_vacancy": {"distance_from_the_site_Å": 1.1, "neighbours": {"N": {"count": 1, "shortest_Å": 1.9, "mean_Å": 1.9}, "W": {"count": 8, "shortest_Å": 2.53, "mean_Å": 2.7}}, "charge_e": 0.12, "volume_Å³": 13.5, "moment_μB": 0.0}, "at_the_start": {"neighbours": {"N": {"count": 1, "shortest_Å": 1.99, "mean_Å": 1.99}, "W": {"count": 8, "shortest_Å": 2.58, "mean_Å": 2.7}}, "charge_e": -0.04, "volume_Å³": 14.6, "moment_μB": 0.0, "atoms_near": "N -1.22 -0.11 -1.58; W 2.14 -1.20 -0.81; W 1.84 0.69 1.72; W 1.08 2.29 -0.69; W -0.61 2.03 1.57; W -1.86 1.66 -0.87; W 0.94 -2.02 1.57; W -0.44 -1.80 -2.18; W 0.48 0.76 -2.78; N -0.81 -1.62 2.56; W -2.83 -0.09 1.77; N 1.59 -3.11 -0.06; W -0.17 0.01 3.50"}, "at_the_top": {"neighbours": {"N": {"count": 2, "shortest_Å": 1.79, "mean_Å": 2.0}, "W": {"count": 4, "shortest_Å": 2.49, "mean_Å": 2.66}}, "charge_e": 1.04, "volume_Å³": 13.2, "moment_μB": 0.0, "atoms_near": "N -0.69 -1.56 0.55; N -2.13 0.52 0.31; W -0.58 1.75 1.68; W -0.14 -0.93 2.43; N 0.02 -1.50 -2.21; W 1.57 -0.19 -2.20; N 1.21 1.66 -1.76; W 0.90 -2.57 -0.80; N 1.71 -0.35 2.33; N -1.21 2.90 0.10; W -2.83 -1.42 0.57; N -1.99 1.11 -2.39; W 0.41 3.22 -0.99; N -1.37 0.34 3.22"}, "moving_most_across_the_top": "the guest", "at_the_end": {"neighbours": {"N": {"count": 3, "shortest_Å": 1.76, "mean_Å": 1.79}, "W": {"count": 5, "shortest_Å": 2.61, "mean_Å": 2.88}}, "charge_e": 2.15, "volume_Å³": 8.7, "moment_μB": 0.0}, "jump_Å": 3.34, "neighbours_left_behind": 8, "other_atoms_that_moved_over_1_Å": [], "band": [[0.0, 0.0], [0.3, 0.18], [0.8, 0.61], [1.4, 1.58], [1.8, 2.02], [2.1, 2.05], [2.4, 2.24], [2.8, 2.42], [3.0, 2.3], [3.3, 1.95], [3.3, 1.9]], "moved_with_spin": false, "rise_in_the_cell's_pressure_from_start_to_top_GPa": 1.58, "estimated_change_at_a_relaxed_volume_eV": {"barrier": 0.02}}}, {"hop": 4, "cell": 3, "between_sites_of": "W", "no_barrier": "From both sites the guest relaxed to within 1 Å of one place, so it makes no hop between them.", "no_binding": "The guest's places with and without the vacancy are 1.0 Å apart, so the difference between two sites might count as binding.", "substitution_energy_eV": {"r²SCAN": -0.82, "PBEsol": -0.84, "RPBE": -0.7}, "barrier_of_the_host's_own_atom_eV": {"r²SCAN": 0.93, "PBEsol": 0.78, "RPBE": 0.89}, "vacancy's_formation_energy_with_no_guest_eV": {"PBEsol": 1.9, "RPBE": 1.42}, "in_r²SCAN": {"with_no_vacancy": {"distance_from_the_site_Å": 0.0, "neighbours": {"W": {"count": 10, "shortest_Å": 2.53, "mean_Å": 2.75}}, "charge_e": -0.51, "volume_Å³": 15.2, "moment_μB": 0.0}, "at_the_start": {"neighbours": {"W": {"count": 8, "shortest_Å": 2.48, "mean_Å": 2.69}}, "charge_e": -0.39, "volume_Å³": 16.1, "moment_μB": 0.0, "atoms_near": "W -0.44 -2.44 -0.07; W 1.66 1.98 0.27; W -1.14 1.75 1.61; W 0.50 1.43 -2.18; W -0.72 -0.96 -2.39; W -1.62 -0.89 1.94; W 1.87 -1.50 1.28; W 2.91 -0.14 -1.01; N 0.27 3.04 -0.91; N -2.39 2.13 -0.46"}}}], "run_times": ["r²SCAN relaxations and elastic bands in our DFT code, for a hop into a vacancy, 8 runs (107 atoms): 18 to 108 s each on one H200.", "searches for lower electronic states, and single points in r²SCAN, PBEsol and RPBE, in our DFT code, 15 runs (107 to 108 atoms): 29 to 125 s each on one H200.", "a search for paths on the learned potential PET-MAD-S 1.6, 4 runs (107 atoms): 191 to 964 s each on 4 vCPUs (AMD EPYC).", "r²SCAN relaxations in our DFT code, of a guest on the host's site, 4 runs (108 atoms): 191 to 464 s each on 8 vCPUs (AMD EPYC, Intel Xeon).", "r²SCAN relaxation of an element's crystal in our DFT code, 2 runs (1 to 2 atoms): 6 to 9 s each on 8 vCPUs (AMD EPYC).", "PBEsol relaxation of an element's crystal in our DFT code, 2 runs (1 to 2 atoms): 5 to 7 s each on 8 vCPUs (AMD EPYC).", "RPBE relaxation of an element's crystal in our DFT code, 2 runs (1 to 2 atoms): 6 to 8 s each on 8 vCPUs (AMD EPYC)."]}